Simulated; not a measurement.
{"formula": "NiGeIrO6", "space_group": "P-31c", "property": "orbital make-up of the electronic states", "method": {"name": "r²SCAN+U (U = 2.4 eV on Ni), with Löwdin's projections of the states", "program": "our DFT code", "known_error": "In our tests on eleven compounds of Cr to Ni, VASP's U, which acts on other orbitals than our DFT code's, gave the d states 1 to 9 points more of the valence edge, in one made the lowest empty state another band's, and moved the d states' centre up by up to 0.4 eV and the anion's p down by up to 0.6 in the five where those were compared, while another choice of orbitals often changes a share by 10 to 60% of itself."}, "notes": ["Our DFT code projects the states on free atoms' orbitals, made orthogonal by Löwdin's method, and our own script averages over energy, so counts and shares are approximate.", "A shell's centre is the mean energy of the middle 80% of its filled states, over all its element's atoms, and its marks are the means around their 10% and 90% points. Its count includes its share of the bonds, so a formally empty shell has one too.", "What a shell has below the lowest energy that is counted, as in the 2s bands of N, O and F, is left out, so its count can be short.", "Energies are from the valence-band top, and states are counted down to −12 eV, or −17 for Ge 4s. A shell may have gaps between its marks, so its centre is a mean and needn't be a level. Weight in a distant band can pull a mark far out, and the centre too.", "The U lowers the filled states of the shell that it acts on and raises the empty ones, so these figures depend on its size.", "The shares of the highest filled and the lowest empty state are means over any states that are degenerate with them. Those within 0.3 eV can differ, since a flatter band nearby can outweigh that state.", "The rest of the states lies in shells that aren't named, such as most elements' outer s, or in no orbital, as between the atoms. Most metals' empty p shells aren't projected on, so their neighbours' counts and shares take in part of that weight.", "These states are calculated without spin–orbit coupling, which would split Ir 5d.", "The remaining notes are on the crystal's structure and ground state.", "The magnetic orders were compared without spin–orbit coupling, which is strong on Ir, and can change which is lowest.", "r²SCAN+U can choose the wrong magnetic order, or give one to a crystal that really has none."], "caution": "The crystal's structure or ground state is in some doubt; see the notes after the results.", "structure": {"cell": {"a": 4.97, "c": 8.664}, "sites": [["Ni", "2b", 0, 0, 0], ["Ge", "2c", "1/3", "2/3", 0.25], ["Ir", "2d", "2/3", "1/3", 0.25], ["O", "12i", 0.0059, 0.3547, 0.1323]], "relaxed_in": "r²SCAN+U (U = 2.4 eV on Ni)", "starting_structure": "a calculated one from the Alexandria database"}, "values": {"filled_shells": {"Ni 3d": {"electrons_per_atom": 8.1, "centre_eV": -3.14, "lower_mark_eV": -5.6, "upper_mark_eV": -1.5}, "Ge 4s": {"electrons_per_atom": 0.6, "centre_eV": -7.94, "lower_mark_eV": -8.9, "upper_mark_eV": -3.5}, "Ge 4p": {"electrons_per_atom": 0.8, "centre_eV": -5.57, "lower_mark_eV": -7.4, "upper_mark_eV": -2.5}, "Ir 5d": {"electrons_per_atom": 6.1, "centre_eV": -4.83, "lower_mark_eV": -7.5, "upper_mark_eV": -0.7}, "O 2p": {"electrons_per_atom": 4.9, "centre_eV": -3.68, "lower_mark_eV": -7.1, "upper_mark_eV": -1.0}}, "shares_within_0.3_eV_of_the_valence_band_top_percent": {"O 2p": 65, "Ir 5d": 29, "Ni 3d": 3, "Ge 4p": 1, "the rest": 2}, "shares_within_0.3_eV_of_the_conduction_band_bottom_percent": {"Ir 5d": 47, "O 2p": 46, "Ni 3d": 2, "Ge 4s": 1, "Ge 4p": 1, "the rest": 3}, "shares_of_the_highest_filled_state_percent": {"O 2p": 63, "Ir 5d": 29, "Ni 3d": 5, "Ge 4p": 1, "the rest": 2}, "shares_of_the_lowest_empty_state_percent": {"O 2p": 47, "Ir 5d": 46, "Ge 4s": 2, "Ni 3d": 1, "Ge 4p": 1, "the rest": 3}}, "ground_state": {"method": "r²SCAN+U", "program": "our DFT code", "energy_above_hull_meV_per_atom": 89, "magnetic_order": "antiferromagnetic"}, "notes_on_the_results": {"notes": ["The remaining notes are on the crystal's structure and ground state.", "The electrons with a U may settle in several states, and this is the lowest that a search found in this cell.", "The ground state's band edges weren't searched for again with spin–orbit coupling, so its gap with that may be too wide.", "The crystal has moments on Ir, which has no U, and in our tests on such compounds the gap in r²SCAN+U was typically a third of HSE06's."]}, "run_times": {"this_property": ["Our DFT code, r²SCAN+U single point with density of states (36 atoms, 96 k-points, 539-point k-mesh for the density of states, spin-polarised): 4.8 min on 16 vCPUs (AMD EPYC)."]}}